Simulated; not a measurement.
{"formula": "Ti3NbZn8", "space_group": "P3m1", "property": "relaxed structure and formation energy", "method": {"name": "r²SCAN", "program": "dft", "known_error": "On alloys and other crystals with few anions or none in our tests, it missed measured formation enthalpies by 0.05 eV per atom and volumes by 1.5% on average. Its competing phases and elements may have used any of our builds. Put on one zero, their energies agreed within 0.13 meV per atom in nine of ten, but about one magnetic run in fifty ended in another state."}, "notes": ["A learned potential took the relaxation's first steps, and DFT finished it. No distortion of lower symmetry was looked for, except any that an order of spins or orbitals brings, so the crystal may be unstable against one.", "The hull is built from a list of measured and predicted phases of these elements, in the same method. Most of those were relaxed by a learned potential and then loosely by DFT, which in a few left the potential's cell as it was.", "In our tests the cohesive energies of 22 transition metals missed by 0.4 eV per atom on average, and a compound carries its elements' errors in proportion.", "The states at the Fermi level are averaged over about 0.1 eV.", "A label such as Ti1 counts that element's sites, in the structure's order.", "The formation energy is relative to ω-Ti (lower in r²SCAN than its usual form), bcc Nb and hcp Zn.", "Our list of phases has no other structure of this formula, so none was compared.", "r²SCAN can give a metal moments that are too large, or that the real one lacks, and can choose the wrong order."], "structure": {"cell": {"a": 5.023, "c": 8.103}, "sites": [["Ti", "1a", 0, 0, 0], ["Ti", "1a", 0, 0, 0.3666], ["Ti", "1b", "1/3", "2/3", 0.5049], ["Nb", "1b", "1/3", "2/3", 0.8717], ["Zn", "1c", "2/3", "1/3", 0.4332], ["Zn", "1c", "2/3", "1/3", 0.934], ["Zn", "3d", 0.4947, 0.5053, 0.1852], ["Zn", "3d", 0.8383, 0.1617, 0.6842]], "relaxed_in": "r²SCAN", "before_relaxation": {"source": "a calculated one from the Alexandria database", "space_group": "P3m1", "cell": {"a": 5.084, "c": 8.118}, "sites": [["Ti", "1a", 0, 0, 0], ["Ti", "1a", 0, 0, 0.3664], ["Ti", "1b", "1/3", "2/3", 0.5055], ["Nb", "1b", "1/3", "2/3", 0.8657], ["Zn", "1c", "2/3", "1/3", 0.433], ["Zn", "1c", "2/3", "1/3", 0.9342], ["Zn", "3d", 0.4941, 0.5059, 0.1835], ["Zn", "3d", 0.8388, 0.1612, 0.6853]]}}, "values": {"formation_energy_eV_per_atom": -0.254, "energy_above_hull_meV_per_atom": 21, "cohesive_energy_eV_per_atom": 2.94, "band_gap_eV": 0.0, "states_at_fermi_level_per_eV_per_atom": 0.38, "unenhanced_sommerfeld_coefficient_mJ_per_K2_per_mol_of_atoms": 0.9, "density_g_per_cm3": 7.12, "volume_Å3_per_atom": 14.75, "magnetic_order": "antiferromagnetic", "kind_of_order_is_decided_in_this_method": true, "net_moment_μB_per_formula_unit": 0.0, "dimensions_of_bonding": 3, "is_polar": true, "nearest_neighbours_Å": {"Zn–Zn": 2.43, "Nb–Zn": 2.9, "Ti–Zn": 2.9}, "neighbours": {"Ti1": "12 Zn (3 at 2.92, 6 at 2.93 and 3 at 2.95 Å), 1 Ti at 2.97 Å and 3 Nb at 3.08 Å", "Ti2": "12 Zn (6 at 2.91, 3 at 2.93 and 3 at 2.95 Å) and 4 Ti (1 at 2.97 and 3 at 3.11 Å)", "Ti3": "12 Zn (6 at 2.90, 3 at 2.95 and 3 at 2.96 Å), 1 Nb at 2.97 Å and 3 Ti at 3.11 Å", "Nb": "12 Zn (3 at 2.90 and 9 at 2.94 Å) and 4 Ti (1 at 2.97 and 3 at 3.08 Å)", "Zn1": "6 Zn (3 at 2.51 and 3 at 2.52 Å) and 6 Ti (3 at 2.95 and 3 at 2.96 Å) [icosahedron]", "Zn2": "6 Zn (3 at 2.52 and 3 at 2.53 Å), 3 Nb at 2.94 Å and 3 Ti at 2.95 Å [icosahedron]", "Zn3": "6 Zn at 2.43 to 2.59 Å, 1 Nb at 2.90 Å and 5 Ti (2 at 2.91, 2 at 2.93 and 1 at 2.95 Å) [icosahedron]", "Zn4": "6 Zn (2 at 2.44, 2 at 2.52 and 2 at 2.59 Å), 4 Ti (2 at 2.90, 1 at 2.92 and 1 at 2.93 Å) and 2 Nb at 2.94 Å [icosahedron]"}, "lowest_mixture_of_other_formulas": [{"formula": "TiZn2", "space_group": "P6_3/mmc", "share_of_atoms": 0.75, "formation_energy_eV_per_atom": -0.29, "structure_is_from": "the Materials Project"}, {"formula": "NbZn2", "space_group": "P6_3/mmc", "share_of_atoms": 0.25, "formation_energy_eV_per_atom": -0.232, "structure_is_from": "the Materials Project"}], "energy_above_that_mixture_meV_per_atom": 21}, "run_times": {"relaxation_and_ground_state": ["The learned potential PET-MAD, first guess at the structure, which DFT may not use (12 atoms): 19 s on 4 vCPUs (AMD EPYC).", "r²SCAN single point, 11 runs (12 atoms): from 11 s (240 k-points, light settings) to 49 s (240 k-points, spin-polarised, light settings) on 4 vCPUs, summing to 6.4 min.", "r²SCAN single point, 26 runs (spin-polarised): from 18 s to 1.9 min (both of those: 24 atoms, 144 k-points, light settings) on 16 vCPUs, summing to 22 min.", "r²SCAN relaxation, 2 runs (spin-polarised, 5 steps): 22 s (12 atoms, 288 k-points) and 34 s (24 atoms, 144 k-points) on 16 vCPUs (AMD EPYC).", "r²SCAN single point with band energies (24 atoms, 300 k-points, bands at 95 k-points, spin-polarised): 1.8 min on 16 vCPUs (Intel Xeon).", "Together these used 7.0 vCPU-hours."]}}